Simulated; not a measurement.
{"material": "Cr(110) on GaN(11−20) (wurtzite structure)", "family": "metal films on ceramics with which they would react", "design": {"metal": "Cr(110)", "substrate": "GaN(11-20)"}, "interface": "Cr(110) on GaN(11−20) (wurtzite structure)", "metal_structure": "bcc", "model": "A clean film on a clean face, at 0 K. It is strained to a common cell with at least six of its atoms to a layer, and never to a smaller one or a multiple of that, even where the two lattices match, so it usually meets the face at many different sites. The work of adhesion is the work to part them, or twice the metal's surface energy if that is less. The contact angle follows from it by the Young–Dupré equation.", "method": "r²SCAN+rVV10 with PAW at 450 eV, in our DFT code. The learned potential PET-MAD searched for the face's reconstruction and the film's placing, and DFT relaxed the lowest that it found, with the ceramic's lower half held and the film's outer layers rigid. There is no dipole correction. Each material's crystal and surface energy, and an insulator's band edges, were calculated once beforehand, and aren't among this design's timed runs.", "check_against_measurements": {"summary": "This method failed its check. On 45 pairs that would react, changes in the work of adhesion were 1.3 J/m² from those of liquid drops, mostly read at second hand, where 0.45 was allowed and predicting none gives 0.94. Under half of the large changes had the right sign. The drops' works were divided by 0.78, for temperature. A real drop lies on the products of its reaction, while this film lies on the unreacted crystal. The angle was not scored, and the height and any barrier are unchecked.", "properties": {}}, "warnings": ["A barrier below about 1 eV may be no barrier at all, since r²SCAN's Fermi level stops near its own conduction edge, which lies up to 0.8 eV below HSE06's.", "This method makes chromium far too magnetic, with 2.4 to 2.8 μB inside test films and a lattice constant of 2.945 Å in our DFT code, and 2.7 μB and 2.950 Å for the crystal in VASP, against a measured 0.62 μB and 2.884 Å (as quoted by Harris-Lee et al. 2021, arXiv:2103.02532). Held nonmagnetic, in cells of other strains, its surface energy was a quarter higher, and its work to part about 0.1 J/m² higher on three oxides and 1.0 higher on one nitride. So its values needn't be real chromium's.", "The pair was screened for reactions by a potential with no spin, which can miss this metal's."], "work_of_adhesion_J_per_m2": 2.75, "work_to_part_J_per_m2": 2.75, "work_to_part_before_sides_relax_J_per_m2": 3.69, "work_to_part_by_PET_MAD_J_per_m2": 2.72, "given_back_as_sides_relax_J_per_m2": {"film": 0.19, "ceramic": 0.75}, "contact_angle_degrees": 97, "metal_surface_energy_J_per_m2": 3.13, "ceramic_surface_energy_mean_of_both_faces_J_per_m2": 2.18, "first_layer_above_highest_ceramic_atom_angstrom": 1.71, "first_layer_to_nearest_ceramic_atom": {"Cr–Ga": {"least_angstrom": 2.41, "mean_angstrom": 2.63, "film_atoms": 14, "film_atoms_near_the_least": 11, "near_means_within_angstrom": 0.35}, "Cr–N": {"least_angstrom": 2.0, "mean_angstrom": 2.4, "film_atoms": 14, "film_atoms_near_the_least": 8, "near_means_within_angstrom": 0.35}}, "in_the_top_angstrom_of_a_cell_of_the_bare_face": "2 N and 2 Ga", "area_angstrom2": 85.4, "film_principal_strains": [0.0525, -0.0553], "angle_as_laid_between_film_shortest_in_plane_bond_and_face_shortest_repeat_degrees": 0.0, "k_mesh": [5, 2, 1], "electron_barrier_with_HSE06_edges_eV": 0.94, "ceramic_HSE06_gap_on_its_mesh_eV": 3.25, "barrier_range_over_the_middle_atoms_eV": 0.22, "barrier_definition": "The bulk's HSE06 conduction edge, lined up on the electrostatic potential at the slab's middle atoms, less the slab's r²SCAN+rVV10 Fermi level. The range is the span of those atoms' line-ups. That span is between single sites of a thin, relaxed slab, and isn't the mean's error. In 173 test designs the innermost atoms alone moved the mean by at most about 0.25 eV.", "bulk_HSE06_and_r2SCAN_edges_seconds_on_16_CPUs": 12, "structure_relaxed_by_PET_MAD": {"cell_angstrom": [[0.0, 5.173, 0.0], [-16.504, 0.0, 0.0], [0.0, 0.0, 26.803]], "elements": ["Ga", "Ga", "Ga", "Ga", "Ga", "Ga", "N", "N", "N", "N", "N", "N", "Ga", "Ga", "Ga", "N", "N", "N", "Ga", "Ga", "Ga", "N", "N", "N", "Ga", "Ga", "Ga", "Ga", "Ga", "Ga", "N", "N", "N", "N", "N", "N", "Ga", "Ga", "Ga", "Ga", "Ga", "Ga", "N", "N", "N", "N", "N", "N", "Ga", "Ga", "Ga", "Ga", "Ga", "Ga", "N", "N", "N", "N", "N", "N", "Ga", "Ga", "Ga", "N", "N", "N", "Ga", "Ga", "Ga", "N", "N", "N", "Cr", "Cr", "Cr", "Cr", "Cr", "Cr", "Cr", "Cr", "Cr", "Cr", "Cr", "Cr", "Cr", "Cr", "Cr", "Cr", "Cr", "Cr", "Cr", "Cr", "Cr", "Cr", "Cr", "Cr", "Cr", "Cr", "Cr", "Cr", "Cr", "Cr", "Cr", "Cr", "Cr", "Cr", "Cr", "Cr", "Cr", "Cr", "Cr", "Cr", "Cr", "Cr", "Cr", "Cr", "Cr", "Cr", "Cr", "Cr", "Cr", "Cr", "Cr", "Cr", "Cr", "Cr", "Cr", "Cr"], "positions_angstrom": [[-3.49, 5.05, 5.707], [-8.991, 5.05, 5.707], [-14.493, 5.05, 5.707], [-2.012, 2.463, 5.707], [-7.513, 2.463, 5.707], [-13.014, 2.463, 5.707], [-3.68, 3.239, 5.5], [-9.181, 3.239, 5.5], [-14.682, 3.239, 5.5], [-1.822, 0.653, 5.5], [-7.324, 0.653, 5.5], [-12.825, 0.653, 5.5], [-4.595, 2.587, 7.051], [-10.097, 2.587, 7.051], [-15.598, 2.587, 7.051], [-4.59, 0.642, 7.08], [-10.091, 0.642, 7.08], [-15.593, 0.642, 7.08], [-0.906, 0.001, 7.051], [-6.408, 0.001, 7.051], [-11.909, 0.001, 7.051], [-0.912, 3.228, 7.08], [-6.413, 3.228, 7.08], [-11.914, 3.228, 7.08], [-3.668, 5.164, 8.689], [-9.169, 5.164, 8.689], [-14.67, 5.164, 8.689], [-1.834, 2.578, 8.689], [-7.335, 2.578, 8.689], [-12.837, 2.578, 8.689], [-3.668, 3.215, 8.689], [-9.169, 3.215, 8.689], [-14.67, 3.215, 8.689], [-1.834, 0.629, 8.689], [-7.335, 0.629, 8.689], [-12.837, 0.629, 8.689], [-0.906, 5.191, 10.249], [-6.425, 5.19, 10.261], [-11.921, 5.128, 10.243], [-4.601, 2.596, 10.243], [-10.067, 2.568, 10.269], [-15.596, 2.533, 10.241], [-0.9, 3.246, 10.33], [-6.435, 3.239, 10.344], [-11.911, 3.178, 10.324], [-4.596, 0.658, 10.241], [-10.101, 0.62, 10.296], [-15.576, 0.587, 10.323], [-3.646, 0.044, 11.8], [-9.212, 0.023, 11.91], [-14.72, -0.152, 11.911], [-1.828, 2.736, 11.955], [-7.32, 2.639, 11.969], [-12.806, 2.48, 11.896], [-3.652, 3.292, 11.781], [-9.173, 3.248, 11.894], [-14.653, 3.075, 11.83], [-1.814, 0.77, 11.802], [-7.392, 0.69, 11.818], [-12.897, 0.527, 11.827], [-4.368, 2.588, 13.382], [-10.006, 2.622, 13.501], [-15.232, 2.396, 13.474], [-4.637, 0.692, 13.261], [-10.202, 0.616, 13.514], [-15.539, 0.104, 13.739], [-1.081, 5.517, 13.465], [-6.478, 5.368, 13.396], [-12.106, 5.137, 13.424], [-1.461, 3.581, 13.888], [-6.31, 3.251, 13.813], [-12.121, 2.966, 13.715], [-6.972, 4.443, 15.49], [-4.333, 5.715, 15.163], [-9.123, 8.161, 15.679], [-14.106, 5.308, 15.234], [-11.533, 6.7, 15.278], [-16.338, 3.704, 15.156], [-18.631, 7.485, 15.249], [-7.06, 7.201, 15.315], [-4.731, 3.516, 15.518], [-9.224, 5.456, 15.221], [-13.716, 7.791, 15.352], [-11.582, 3.976, 15.48], [-16.258, 6.367, 15.371], [-18.771, 4.792, 15.409], [-8.054, 6.299, 17.348], [-5.73, 7.79, 17.319], [-10.409, 4.873, 17.283], [-15.125, 7.109, 17.262], [-12.746, 3.364, 17.284], [-17.487, 5.59, 17.241], [-19.862, 4.092, 17.316], [-5.727, 5.282, 17.306], [-19.849, 6.702, 17.274], [-8.046, 3.767, 17.41], [-12.763, 5.941, 17.255], [-10.41, 7.38, 17.33], [-15.128, 4.502, 17.231], [-17.49, 8.17, 17.234], [-6.882, 4.479, 19.22], [-4.524, 5.957, 19.22], [-9.24, 8.174, 19.22], [-13.955, 5.218, 19.22], [-11.598, 6.696, 19.22], [-16.313, 3.74, 19.22], [-18.671, 7.435, 19.22], [-6.882, 7.066, 19.22], [-4.524, 3.371, 19.22], [-9.24, 5.588, 19.22], [-13.955, 7.805, 19.22], [-11.598, 4.11, 19.22], [-16.313, 6.327, 19.22], [-18.671, 4.849, 19.22], [-8.061, 6.327, 21.303], [-5.703, 7.805, 21.303], [-10.419, 4.849, 21.303], [-15.134, 7.066, 21.303], [-12.776, 3.371, 21.303], [-17.492, 5.588, 21.303], [-19.85, 4.11, 21.303], [-5.703, 5.218, 21.303], [-19.85, 6.696, 21.303], [-8.061, 3.74, 21.303], [-12.776, 5.957, 21.303], [-10.419, 7.435, 21.303], [-15.134, 4.479, 21.303], [-17.492, 8.174, 21.303]]}, "structure_relaxed_by_DFT": {"cell_angstrom": [[0.0, 5.173, 0.0], [-16.504, 0.0, 0.0], [0.0, 0.0, 26.803]], "elements": ["Ga", "Ga", "Ga", "Ga", "Ga", "Ga", "N", "N", "N", "N", "N", "N", "Ga", "Ga", "Ga", "N", "N", "N", "Ga", "Ga", "Ga", "N", "N", "N", "Ga", "Ga", "Ga", "Ga", "Ga", "Ga", "N", "N", "N", "N", "N", "N", "Ga", "Ga", "Ga", "Ga", "Ga", "Ga", "N", "N", "N", "N", "N", "N", "Ga", "Ga", "Ga", "Ga", "Ga", "Ga", "N", "N", "N", "N", "N", "N", "Ga", "Ga", "Ga", "N", "N", "N", "Ga", "Ga", "Ga", "N", "N", "N", "Cr", "Cr", "Cr", "Cr", "Cr", "Cr", "Cr", "Cr", "Cr", "Cr", "Cr", "Cr", "Cr", "Cr", "Cr", "Cr", "Cr", "Cr", "Cr", "Cr", "Cr", "Cr", "Cr", "Cr", "Cr", "Cr", "Cr", "Cr", "Cr", "Cr", "Cr", "Cr", "Cr", "Cr", "Cr", "Cr", "Cr", "Cr", "Cr", "Cr", "Cr", "Cr", "Cr", "Cr", "Cr", "Cr", "Cr", "Cr", "Cr", "Cr", "Cr", "Cr", "Cr", "Cr", "Cr", "Cr"], "positions_angstrom": [[-3.49, 5.05, 5.707], [-8.991, 5.05, 5.707], [-14.493, 5.05, 5.707], [-2.012, 2.463, 5.707], [-7.513, 2.463, 5.707], [-13.014, 2.463, 5.707], [-3.68, 3.239, 5.5], [-9.181, 3.239, 5.5], [-14.682, 3.239, 5.5], [-1.822, 0.653, 5.5], [-7.324, 0.653, 5.5], [-12.825, 0.653, 5.5], [-4.595, 2.587, 7.051], [-10.097, 2.587, 7.051], [-15.598, 2.587, 7.051], [-4.59, 0.642, 7.08], [-10.091, 0.642, 7.08], [-15.593, 0.642, 7.08], [-0.906, 0.001, 7.051], [-6.408, 0.001, 7.051], [-11.909, 0.001, 7.051], [-0.912, 3.228, 7.08], [-6.413, 3.228, 7.08], [-11.914, 3.228, 7.08], [-3.668, 5.164, 8.689], [-9.169, 5.164, 8.689], [-14.67, 5.164, 8.689], [-1.834, 2.578, 8.689], [-7.335, 2.578, 8.689], [-12.837, 2.578, 8.689], [-3.668, 3.215, 8.689], [-9.169, 3.215, 8.689], [-14.67, 3.215, 8.689], [-1.834, 0.629, 8.689], [-7.335, 0.629, 8.689], [-12.837, 0.629, 8.689], [-0.906, 5.17, 10.255], [-6.423, 5.16, 10.268], [-11.919, 5.167, 10.254], [-4.582, 2.563, 10.261], [-10.078, 2.588, 10.277], [-15.595, 2.571, 10.258], [-0.917, 3.223, 10.31], [-6.414, 3.207, 10.318], [-11.92, 3.223, 10.268], [-4.585, 0.621, 10.252], [-10.095, 0.64, 10.276], [-15.589, 0.628, 10.276], [-3.641, -0.032, 11.828], [-9.208, 0.019, 11.9], [-14.695, -0.018, 11.882], [-1.806, 2.612, 11.945], [-7.321, 2.585, 11.963], [-12.845, 2.598, 11.867], [-3.63, 3.206, 11.827], [-9.136, 3.249, 11.848], [-14.7, 3.212, 11.844], [-1.81, 0.663, 11.83], [-7.376, 0.639, 11.826], [-12.887, 0.661, 11.793], [-4.498, 2.494, 13.388], [-10.074, 2.655, 13.421], [-15.46, 2.556, 13.472], [-4.643, 0.571, 13.288], [-10.138, 0.691, 13.49], [-15.528, 0.572, 13.532], [-0.967, 5.274, 13.443], [-6.47, 5.167, 13.378], [-12.015, 5.222, 13.366], [-1.078, 3.28, 13.758], [-6.403, 3.107, 13.684], [-11.908, 3.279, 13.375], [-6.864, 4.186, 15.546], [-4.452, 5.707, 15.277], [-9.171, 7.849, 15.748], [-14.031, 4.94, 15.24], [-11.524, 6.339, 15.59], [-16.335, 3.453, 15.567], [-18.596, 7.208, 15.242], [-6.861, 6.866, 15.4], [-4.507, 3.189, 15.739], [-9.185, 5.181, 15.203], [-13.908, 7.515, 15.572], [-11.562, 3.684, 15.368], [-16.248, 6.08, 15.527], [-18.663, 4.592, 15.511], [-8.012, 6.028, 17.581], [-5.681, 7.529, 17.617], [-10.365, 4.582, 17.578], [-15.097, 6.811, 17.604], [-12.733, 3.115, 17.558], [-17.468, 5.327, 17.578], [-19.813, 3.854, 17.61], [-5.682, 4.992, 17.585], [-19.803, 6.419, 17.561], [-8.009, 3.48, 17.624], [-12.739, 5.659, 17.552], [-10.391, 7.162, 17.644], [-15.099, 4.229, 17.574], [-17.465, 7.894, 17.576], [-6.846, 4.216, 19.672], [-4.488, 5.694, 19.672], [-9.204, 7.911, 19.672], [-13.919, 4.955, 19.672], [-11.561, 6.433, 19.672], [-16.277, 3.477, 19.672], [-18.634, 7.172, 19.672], [-6.846, 6.803, 19.672], [-4.488, 3.108, 19.672], [-9.203, 5.325, 19.672], [-13.919, 7.542, 19.672], [-11.561, 3.847, 19.672], [-16.277, 6.064, 19.672], [-18.634, 4.586, 19.672], [-8.025, 6.064, 21.755], [-5.667, 7.542, 21.755], [-10.382, 4.586, 21.755], [-15.098, 6.803, 21.755], [-12.74, 3.108, 21.755], [-17.456, 5.325, 21.755], [-19.813, 3.847, 21.755], [-5.667, 4.955, 21.755], [-19.813, 6.433, 21.755], [-8.025, 3.477, 21.755], [-12.74, 5.694, 21.755], [-10.382, 7.172, 21.755], [-15.098, 4.216, 21.755], [-17.456, 7.911, 21.755]]}, "notes_on_the_results": {"warnings": ["The ceramic's top, from which the height is taken, is at its highest N, and 0.30 Å above the bare face's. Of the atoms in its outer 1 Å, 2 of 6 N have risen by 0.23 to 0.30 Å, 6 of 6 Ga have risen by 0.12 to 0.22 Å and 1 of 6 N has sunk by 0.17 Å. The rest have kept their heights within 0.1 Å.", "By PET-MAD's energies of known phases, these two would react, by 0.04 eV an atom. This is their contact before any new phase has grown."]}, "run_times": ["search of a film's placings with PET-MAD (128 atoms): 92 s on 16 vCPUs (Intel Xeon).", "r²SCAN+rVV10 relaxation of a slab in our DFT code (128 atoms): 3,933 s on 60 vCPUs (Intel Xeon).", "r²SCAN+rVV10 relaxation of a slab in our DFT code, 5 runs (56 to 72 atoms): 41 to 966 s each on 16 vCPUs (AMD EPYC, Intel Xeon).", "r²SCAN+rVV10 levels of a slab in our DFT code (128 atoms): 127 s on 60 vCPUs (AMD EPYC)."]}